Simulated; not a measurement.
{"formula": "Na5Ca2Al(PO4)4", "space_group": "Cc", "property": "effective masses", "method": {"name": "r²SCAN without spin–orbit coupling or phonons, as the bare bands' conductivity masses, averaged over each edge's carriers at 300 K", "program": "The DFT code and BoltzTraP2 26.3.1", "known_error": "We have no test on bands as narrow as its holes', whose masses depend strongly on the functional, and whose real carriers often hop as small polarons, while in our tests the electrons' masses of 12 semiconductors were 8% off HSE06's."}, "notes": ["A carrier's mass is the harmonic mean over directions.", "The distance to the next band is the least at one k-point, among the states within 0.1 eV of the edge.", "A density-of-states mass gives the effective density of states at 300 K, and can lie under the conductivity mass where a band isn't parabolic.", "The calculated cell is nearly 2 copies of a smaller one. That folds the bands, so the next band can be the same one, brought from another wavevector.", "The remaining notes are on the crystal's structure and ground state.", "The gap in r²SCAN is typically 20 to 30% too narrow, by our tests."], "values": {"electron_mass_mₑ": 0.52, "electron_masses_by_direction_mₑ": {"at 9° from c": 0.51, "along b": 0.52, "at 9° from the normal to the bc plane": 0.55}, "electron_density_of_states_mass_mₑ": 0.52, "effective_density_of_conduction_states_at_300_K_per_cm3": 9.4e+18, "distance_to_the_next_conduction_band_eV": 1.56, "hole_mass_mₑ": 8.0, "hole_masses_by_direction_mₑ": {"at 18° from c": 4.7, "at 18° from the normal to the bc plane": 9.4, "along b": 19}, "hole_density_of_states_mass_mₑ": 5.8, "effective_density_of_valence_states_at_300_K_per_cm3": 3.5e+20, "distance_to_the_next_valence_band_eV": 0.0}, "structure": {"cell": {"a": 11.008, "b": 13.909, "c": 10.47, "beta": 119.09}, "sites": [["Na", "4a", 0, 0.0066, 0], ["Na", "4a", 0.0186, 0.4842, 0.512], ["Na", "4a", 0.2149, 0.1781, 0.8572], ["Na", "4a", 0.3307, 0.3694, 0.6885], ["Na", "4a", 0.3339, 0.1284, 0.6459], ["Ca", "4a", 0.3322, 0.3903, 0.1585], ["Ca", "4a", 0.3708, 0.1071, 0.2051], ["Al", "4a", 0.112, 0.2405, 0.2961], ["P", "4a", 0.0201, 0.2442, 0.5265], ["P", "4a", 0.0575, 0.2521, 0.999], ["P", "4a", 0.1799, 0.0294, 0.3479], ["P", "4a", 0.1792, 0.4557, 0.3389], ["O", "4a", 0.024, 0.0204, 0.244], ["O", "4a", 0.0234, 0.4761, 0.2424], ["O", "4a", 0.0303, 0.357, 0.9499], ["O", "4a", 0.1766, 0.2423, 0.6303], ["O", "4a", 0.2062, 0.3455, 0.3287], ["O", "4a", 0.2166, 0.236, 0.0893], ["O", "4a", 0.22, 0.1402, 0.3675], ["O", "4a", 0.2199, 0.0109, 0.9993], ["O", "4a", 0.2281, 0.4789, 0.4985], ["O", "4a", 0.2699, 0.0165, 0.7896], ["O", "4a", 0.2674, 0.4951, 0.7821], ["O", "4a", 0.4491, 0.3476, 0.0353], ["O", "4a", 0.4516, 0.166, 0.0485], ["O", "4a", 0.4935, 0.25, 0.8624], ["O", "4a", 0.4966, 0.3172, 0.3704], ["O", "4a", 0.4973, 0.2693, 0.6059]], "relaxed_in": "r²SCAN", "starting_structure": "a measured one from the Crystallography Open Database"}, "ground_state": {"method": "r²SCAN", "program": "dft", "energy_above_hull_meV_per_atom": 3, "magnetic_order": "none"}, "run_times": {"this_property": ["r²SCAN single point with band energies, 5 runs (56 atoms, 16 k-points): from 34 s (bands at 26 k-points) to 4.9 min (bands at 320 k-points) on 16 vCPUs (AMD EPYC), summing to 15 min.", "BoltzTraP2, band interpolation and Boltzmann transport (56 atoms, 13 bands, 314 irreducible k-points): 5 s on 4 vCPUs (AMD EPYC).", "Together these used 4.0 vCPU-hours."]}}